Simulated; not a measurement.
{"formula": "CaCuF6", "space_group": "P-1", "property": "refractive index and optical absorption", "method": {"name": "r²SCAN by independent particles, moved to HSE06's gap, without excitons, local fields, phonons or spin–orbit coupling", "program": "dft", "known_error": "We have no test on magnets, and in our tests on 54 other crystals with direct gaps over 1.2 eV, it missed the refractive index measured below the gap by 3% on average."}, "notes": ["HSE06 can hold up moments and open a false gap in a compound of more than divalent copper that is really a metal.", "The onsets share the error of HSE06's gap. In our tests on 44 magnetic insulators of 3d metals, HSE06 missed the measured gap, mostly an edge of absorption, by 0.7 eV on average, and was usually too wide.", "The remaining notes are on the crystal's structure and ground state.", "r²SCAN can choose the wrong magnetic order, or give one to a crystal that really has none."], "caution": "Some of these results are doubtful; see the notes after them.", "structure": {"cell": {"a": 4.408, "b": 5.043, "c": 5.298, "alpha": 96.17, "beta": 113.47, "gamma": 105.85}, "sites": [["Ca", "1a", 0, 0, 0], ["Cu", "1g", 0, 0.5, 0.5], ["F", "2i", 0.1262, 0.6838, 0.2642], ["F", "2i", 0.2224, 0.2672, 0.4718], ["F", "2i", 0.3914, 0.7631, 0.83]], "relaxed_in": "r²SCAN", "starting_structure": "a calculated one from the Alexandria database"}, "values": {"refractive_index_at_long_wavelengths": 1.91, "electronic_permittivity": 3.66, "refractive_index_at_589_nm": 2.18, "refractive_index_at_589_nm_by_polarisation": {"at 39° from a": 2.08, "at 52° from c": 2.14, "at 34° from b": 2.31}, "birefringence_at_long_wavelengths": 0.184, "birefringence_at_589_nm": 0.235, "abbe_number": null, "onset_of_direct_absorption_at_1_per_μm_eV": 2.16, "onset_above_band_gap_eV": 0.07, "onset_of_direct_absorption_at_10_per_μm_eV": 2.77, "direct_absorption_at_589_nm_per_μm": 0, "efficiency_of_an_ideal_solar_cell_0.5_μm_thick_by_direct_absorption_percent": 11.2}, "ground_state": {"method": "r²SCAN", "program": "dft", "energy_above_hull_meV_per_atom": 60, "magnetic_order": "antiferromagnetic"}, "notes_on_the_results": {"notes": ["Every transition is moved up by 1.52 eV, which makes the least direct gap 2.15 eV, as in HSE06. The band gap in HSE06 is 2.09 eV, and without phonons nothing is absorbed between the two.", "The transition across r²SCAN's least direct gap is forbidden or nearly so: its Kane energy 2|p|²/m is under 0.01 eV. No transition at that point up to 3.0 eV higher has a mean Kane energy of 1 eV.", "The polarisations' onsets lie close together: their spread, from where one reaches 1 per μm to where all do, is 0.07 eV.", "Up to 9 eV, the mean ε₂, smoothed, has peaks of 5.4 at 3.1 eV, 4.8 at 3.8 eV and 4.8 at 6.0 eV.", "The mean index rises by 0.2656 from 656 to 486 nm, for an Abbe number of 4.5, which doesn't count, since the crystal absorbs at or near those wavelengths.", "Sunlight (AM1.5G) offers 12.7 mA/cm² above the band gap of 2.09 eV, of which a film 500 nm thick on a mirror, with no reflection at its front, absorbs 6.9 by direct transitions. With only the radiative loss of a perfect absorber with that gap, a film's efficiency would be 11.2%. That is as uncertain as the absorption near the edge.", "The shift exceeds the gap that it corrects, so the strength of the absorption near the edge is uncertain. Where that absorption is strong, the index is uncertain too, even at long wavelengths. In a magnet one shift for all transitions is crude, and those within an ion's own shell, which colour many such crystals, are missing.", "The remaining notes are on the crystal's structure and ground state.", "The crystal's relaxation began in space group R-3 with 8 atoms in the primitive cell, and didn't keep that symmetry.", "Without a U, the gap in r²SCAN of a compound with moments on an open d shell can be several times too narrow."]}, "run_times": {"this_property": ["HSE06 single point with band energies (16 atoms, 36 k-points, bands at 9 k-points, spin-polarised): 66 s on 16 vCPUs (AMD EPYC).", "r²SCAN single point with independent-particle optics, 2 runs (16 atoms, 240 k-points, spin-polarised): 54 s (1 k-point for the optics, 31 empty bands) and 12 min (56 empty bands) on 16 vCPUs (AMD EPYC).", "Together these used 3.9 vCPU-hours."]}}